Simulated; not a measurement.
{"formula": "Pd8Cu", "space_group": "I4/mmm", "property": "plasma frequency and Fermi velocity", "method": {"name": "r²SCAN", "program": "The DFT code and BoltzTraP2 26.3.1", "known_error": "In our tests on 28 metals, its plasma frequencies missed the measured ones by 13% in the median and were mostly too high, most of all in the magnets Fe and FeSn, at 1.7 and 2.6 times the measured."}, "notes": ["The sums over the Fermi surface are at 300 K, without spin–orbit coupling. The plasma frequency is Drude's, unscreened. All electrons are taken to have one mean free path λ, which isn't calculated. Correlations that make electrons heavier are left out.", "These are the figures of the magnetic order that is given, and can change much with that order."], "caution": "Some of these results are doubtful; see the notes after them.", "values": {"plasma_frequency_eV": 5.95, "rms_fermi_velocity_1e5_m_per_s": 3.72, "resistivity_times_mean_free_path_1e-16_ohm_m2": 6.55, "lowest_plasma_frequency_eV": 5.88, "highest_plasma_frequency_eV": 6.07, "resistivity_times_mean_free_path_along_best_axis_1e-16_ohm_m2": 6.54, "resistivity_times_mean_free_path_along_worst_axis_1e-16_ohm_m2": 6.57, "spin_polarisation_of_current_percent": 1}, "structure": {"cell": {"a": 8.233, "c": 3.872}, "sites": [["Pd", "8h", 0.3369, 0.3369, 0], ["Pd", "8i", 0.3298, 0, 0], ["Cu", "2a", 0, 0, 0]], "relaxed_in": "r²SCAN", "starting_structure": "a calculated one from the Alexandria database"}, "ground_state": {"method": "r²SCAN", "program": "dft", "energy_above_hull_meV_per_atom": 2, "magnetic_order": "ferromagnetic", "kind_of_order_is_decided_in_this_method": false}, "notes_on_the_results": {"notes": ["The plasma frequency is 5.88 eV in the ab plane and 6.07 along c, with a root mean square of 5.95.", "The resistivity times λ is 6.54 × 10⁻¹⁶ Ω m² in the ab plane and 6.57 along c, with a harmonic mean of 6.55.", "The mean plasma frequency is 4.23 eV for the majority spin and 4.18 eV for the minority spin, which add in squares. In these sums the two spins have 0.70 and 0.72 states per eV and atom, with root-mean-square velocities of 3.77 and 3.67 × 10⁵ m/s. With one relaxation time, the current's spin polarisation is 1%, in favour of the majority spin.", "A check of the slopes at some points suggests that the interpolation makes the plasma frequency about 4% too low.", "The remaining notes are on the crystal's structure and ground state.", "The magnetic order is undecided, since the lowest states are too close to rank with confidence. DFT often gives a metal weak moments that the real one lacks, so this one's may not be real."]}, "run_times": {"this_property": ["r²SCAN single point with band energies, 69 runs (9 atoms, 648 k-points, spin-polarised): from 16 s (bands at 78 k-points) to 64 s (bands at 421 k-points) on 16 vCPUs, summing to 34 min.", "BoltzTraP2, band interpolation and Boltzmann transport, 5 runs (9 atoms, 24 bands): from 32 s (78 irreducible k-points) to 78 s (2,418 irreducible k-points) on 4 vCPUs (Intel Xeon), summing to 4.0 min.", "BoltzTraP2, band interpolation and Boltzmann transport, 2 runs (9 atoms, 24 bands): 4.1 min (7,017 irreducible k-points) and 19 min (14,322 irreducible k-points) on 32 vCPUs (Intel Xeon).", "Together these used 21 vCPU-hours."]}}